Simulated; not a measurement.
{"formula": "La12MgCo6", "space_group": "Im-3", "property": "electric field gradients and quadrupole couplings", "method": {"name": "r²SCAN", "program": "dft", "known_error": "In our tests on 74 crystals, none a known magnet or with a U, 83 quadrupole couplings lay typically 10% from the measured ones, but small ones can be far off, and in four salts with nearly degenerate d orbitals Fe's Mössbauer splittings were mostly 1.6 to 3 times too large."}, "notes": ["The gradients are for atoms at rest. Vzz is the tensor's principal value of largest size. A coupling is the size of eQVzz/h, for the isotope's tabulated quadrupole moment Q (Stone, IAEA, INDC(NDS)-0833, 2021).", "The remaining notes are on the crystal's structure and ground state.", "r²SCAN puts the magnetic metals Cr, Fe and Co too low in energy beside many of their compounds, so one that has been made can seem unstable, most of all where that element is among its competing phases.", "r²SCAN can give a metal moments that are too large, or that the real one lacks, and can choose the wrong order."], "caution": "Some of these results are doubtful; see the notes after them.", "structure": {"cell": {"a": 10.241}, "sites": [["La", "24g", 0, 0.1939, 0.3125], ["Mg", "2a", 0, 0, 0], ["Co", "12e", 0.1101, 0, 0.5]], "relaxed_in": "r²SCAN", "starting_structure": "a calculated one from the Alexandria database"}, "values": {"sites": {"La": {"Vzz_1e21_V_per_m2": -8.49, "asymmetry": 0.35, "isotope": "139La", "quadrupole_coupling_size_MHz": 42.3, "highest_NQR_line_MHz": 8.94}, "Mg": {"Vzz_1e21_V_per_m2": 0.03}, "Co": {"Vzz_1e21_V_per_m2": -3.64, "asymmetry": 0.02, "Vzz_axis": "along ⟨100⟩", "isotope": "59Co", "quadrupole_coupling_size_MHz": 37.0, "highest_NQR_line_MHz": 7.92}}}, "ground_state": {"method": "r²SCAN", "program": "dft", "energy_above_hull_meV_per_atom": 52, "magnetic_order": "ferrimagnetic"}, "notes_on_the_results": {"notes": ["Among the atoms of Co, Vzz lies along 3 different directions.", "By Löwdin's projections, Co's d orbitals hold 7.93 electrons, and dxy + dx²−y² − (dxz + dyz)/2 − dz² is −0.02, with z along the axis of Vzz. These counts move charge from anions to cations, so they compare only between sites with like neighbours, and to about 0.03 electron. A positive imbalance makes Vzz more positive, but uneven p orbitals, which aren't counted, often outweigh it.", "At La and Mg, a coarser mesh of k-points may change the gradient by up to a quarter, or by 0.04 × 10²¹ V/m² where it is small.", "At Mg the asymmetry comes out as 0.27, and 25Mg's coupling and highest NQR line as 0.124 and 0.037 MHz. Only Vzz is given as a value, and it shows only that the gradient is near zero, since in a metal so small a one may be mostly the k-mesh's noise.", "The gradients are those of the magnetic state, whose order, uneven filling of the orbitals or slight distortion can give a site a gradient or an asymmetry that the structure's symmetry forbids. Where it makes a site's atoms differ, the largest is given. Vzz runs from −3.64 to −2.89 at Co and from −8.49 to −8.13 at La. An NQR line leaves out the hyperfine field of that order, which would split it.", "The remaining notes are on the crystal's structure and ground state.", "A non-collinear magnetic order, of which none was calculated, is likely to be lower.", "In its magnetic order, a distortion strains the crystal by up to 0.2% and shifts atoms by up to 0.01 Å, which is averaged out in the structure that is given."]}, "run_times": {"this_property": ["r²SCAN single point with electric field gradients, 2 runs (19 atoms, spin-polarised): 87 s (192 k-points) and 4.6 min (7×7×7 k-mesh) on 16 vCPUs.", "r²SCAN single point (19 atoms, 6×6×6 k-mesh, spin-polarised): 2.8 min on 16 vCPUs (AMD EPYC).", "Together these used 2.4 vCPU-hours."]}}